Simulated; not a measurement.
{"formula": "Tl2S", "space_group": "R3", "property": "relaxed structure and ground state", "method": {"name": "vdW-DF2", "program": "VASP 6.6.1", "in_general": "The crystal is relaxed with density functional theory in VASP, a plane-wave PAW code, using vdW-DF2, a nonlocal van der Waals functional, with spin. DFT starts from a learned potential's guess (PET-MAD or PET-OMat) where that lies near the starting structure, and from the starting structure too where the guess goes far. A few collinear magnetic orders are tried wherever a moment survives, and the relaxation keeps the starting symmetry unless such an order lowers it. All this is at 0 K, for perfectly ordered crystals, without zero-point energy, spin–orbit coupling or a Hubbard U. VASP gives the energies, forces and stresses, and our own optimiser moves the atoms and the cell, with the stress corrected for the finite cutoff.", "caveats": ["Spin–orbit coupling, which is left out, may narrow or close this gap. In our tests on 202 insulators with thallium, pooled over methods from PBE and r²SCAN to hybrids and G₀W₀, it took 0.15 eV off the gap in the median, and up to 1.0."]}, "values": {"volume_Å3_per_atom": 36.07, "density_g_per_cm3": 6.76, "formation_energy_eV_per_atom": -0.482, "band_gap_eV": 0.56, "least_direct_gap_eV": 0.81, "magnetic_order": "none"}, "structure": {"cell": {"a": 13.249, "c": 19.221}, "sites": [["Tl", "9b", 0.0991, 0.8797, 0], ["Tl", "9b", 0.1078, 0.5639, 0.9963], ["Tl", "9b", 0.1132, 0.5678, 0.3331], ["Tl", "9b", 0.2106, 0.4414, 0.8415], ["Tl", "9b", 0.2251, 0.1018, 0.8411], ["Tl", "9b", 0.2194, 0.0986, 0.5043], ["S", "3a", 0, 0, 0.0912], ["S", "3a", 0, 0, 0.4129], ["S", "3a", 0, 0, 0.757], ["S", "9b", 0.0008, 0.667, 0.0988], ["S", "9b", 0.0008, 0.3337, 0.7389]], "relaxed_in": "vdW-DF2", "starting_structure": "a measured one from the Crystallography Open Database", "before_relaxation": {"space_group": "R3", "cell": {"a": 12.15, "c": 18.19}, "sites": [["Tl", "9b", 0.0773, 0.8743, 0], ["Tl", "9b", 0.0935, 0.562, 0.9812], ["Tl", "9b", 0.0948, 0.5679, 0.3122], ["Tl", "9b", 0.1986, 0.426, 0.8494], ["Tl", "9b", 0.2045, 0.0791, 0.8298], ["Tl", "9b", 0.2066, 0.0821, 0.496], ["S", "3a", 0, 0, 0.1146], ["S", "3a", 0, 0, 0.3859], ["S", "3a", 0, 0, 0.7187], ["S", "9b", 0.0025, 0.663, 0.105], ["S", "9b", 0.0099, 0.3425, 0.7248]]}}, "measured": ["Measured at an unlisted temperature: a = 12.150 Å and c = 18.190 Å (Giester et al., Journal of Solid State Chemistry, 2002; COD 9012277). The relaxed volume is 25.6% larger. In the measured cell, the relaxed fractional coordinates put the farthest atom 0.57 Å from its measured place. One Tl atom's 2 nearest Tl in the measured crystal lie at a mean of 3.53 Å, and in the relaxed one the same atoms lie at a mean of 4.20 Å. One Tl atom's 3 nearest S in the measured crystal lie at a mean of 2.92 Å, and in the relaxed one the same atoms lie at a mean of 3.06 Å. Either the calculation or the measurement may be at fault, since published coordinates are often much less sure than the cell."], "notes_on_the_results": {"notes": ["Relaxed Tl₂S: space group R3, 27 atoms in the primitive cell, 36.07 Å³ per atom, 6.76 g/cm³", "Neighbours: Tl1, Tl2, Tl3, Tl4, Tl5 and Tl6 have 3 S at 3.02 to 3.11 Å [TlS₃ trigonal pyramid]. S1, S2, S3, S4 and S5 have 6 Tl at 3.02 to 3.11 Å [STl₆ octahedron, angles 84 to 101°]. The shortest Tl–Tl distance is 3.94 Å.", "The strongest bonds, judged by their lengths, form layers, and the shortest contact between those is Tl–Tl at 3.94 Å.", "DFT ends in this structure from the starting structure.", "Formation energy: −0.482 eV per atom, from hcp Tl (space group P6_3/mmc) and orthorhombic S₈ (space group Fddd).", "Magnetism: no moments survive from a start with parallel spins.", "Band gap (vdW-DF2): 0.56 eV, indirect, from Γ to the zone-boundary point k = (0, 0.5, 1). The least direct gap is 0.81 eV, at Γ. Spin–orbit coupling, which is left out, may narrow or close this gap. In our tests on 202 insulators with thallium, pooled over methods from PBE and r²SCAN to hybrids and G₀W₀, it took 0.15 eV off the gap in the median, and up to 1.0. Here k is in the reciprocal axes of the conventional cell."]}, "run_times": {"this_calculation": ["The learned potential PET-MAD, first guess at the structure, which DFT may not use (27 atoms): 13 s on 4 vCPUs (AMD EPYC).", "VASP, vdW-DF2 single point, 2 runs (27 atoms, 9 k-points, spin-polarised, light settings): 2.0 to 2.2 min each on 32 vCPUs (AMD EPYC).", "The learned potential PET-OMat, finite-difference Hessian to precondition DFT's relaxation, 8 runs (27 atoms): 14 to 19 s each on 4 vCPUs (AMD EPYC), summing to 2.1 min.", "VASP, vdW-DF2 relaxation, 8 runs (27 atoms): from 8.6 min (3×3×3 k-mesh, 3 steps) to 32 min (4 k-points, 16 steps) on 32 vCPUs, summing to 2.1 h.", "VASP, vdW-DF2 single point with band energies (27 atoms, 3×3×3 k-mesh, bands at 45 k-points): 13 min on 32 vCPUs (AMD EPYC).", "Together these used 76 vCPU-hours."]}}